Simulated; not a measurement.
{"formula": "HgIn2Te4", "space_group": "I-42m", "property": "an insulator's quasiparticle gap, as photoemission measures it", "method": {"name": "G₀W₀, starting from the crystal as relaxed in r²SCAN+rVV10", "program": "dft", "settings": {"start": "PBE"}, "as_run": ["G₀W₀ from PBE, by the DFT code, on the structure that r²SCAN+rVV10 relaxed in the DFT code, with the screening's full dependence on frequency and without spin–orbit coupling or phonons."], "by_quantity": ["band gap, least direct gap: G₀W₀ from PBE"], "in_general": "One step of many-body perturbation theory corrects a starting functional's band edges for screened exchange and correlation. Excitons, phonons and spin–orbit coupling, which usually lower absorption edges, are left out. Started from r²SCAN it averaged 0.1 eV above 24 simple solids' measured gaps, and started from HSE06 0.3, scattering by 0.2. From r²SCAN, shallow filled d levels left gaps too narrow, by 1.4 eV in CuCl and 0.5 in ZnO, probably partly because our basis is incomplete. The DFT code calculates the quasiparticle levels. Our own scripts extrapolate them in plane waves and k-points, interpolate the corrections onto the crystal's denser bands, and for heavy atoms may estimate spin–orbit coupling from its effect in r²SCAN.", "caveats": ["One step of GW depends on its start. From PBE it usually leaves gaps too narrow, most with shallow filled d levels, or where it more than doubles PBE's gap.", "Two orderings of Hg and In have been reported. This is the one in I-42m, and the one in I-4 is calculated apart."]}, "notes": ["G₀W₀ from PBE, by the DFT code, on the structure that r²SCAN+rVV10 relaxed in the DFT code, with the screening's full dependence on frequency and without spin–orbit coupling or phonons."], "structure": {"cell": {"a": 6.217, "c": 12.663}, "sites": [["Hg", "2a", 0, 0, 0], ["In", "4d", 0, 0.5, 0.25], ["Te", "8i", 0.2794, 0.2794, 0.1131]], "relaxed_in": "r²SCAN+rVV10", "starting_structure": "a guess, made by ordering Hg and In as in a defect stannite, in the cell of an entry of the Crystallography Open Database"}, "values": {"band_gap_by_G₀W₀_from_PBE_in_eV": 1.12, "least_direct_gap_by_G₀W₀_from_PBE_in_eV": 1.12, "excess_of_the_least_direct_gap_over_the_band_gap_by_G₀W₀_from_PBE_in_eV": 0}, "notes_on_the_results": {"notes": ["Band gap by G₀W₀: 1.12 eV, direct, at Γ.", "In PBE, G₀W₀'s two edge states lie 0.51 eV apart. With bare exact exchange in place of PBE's exchange and correlation they would lie 5.3 eV apart, so screening takes back 4.2 eV. The quasiparticles' weights Z are 0.73 at the top and 0.75 at the bottom.", "Convergence: 64 k-points, with the screening and the empty bands cut off at 100 eV, give an unconverged 1.04 eV. Extrapolating the mesh, from 32 and 64 points, changes that by +0.05 eV. Extrapolating the basis, by runs with harder PAW files and cutoffs of up to 260 eV on a coarser mesh, and by a remainder that is fitted to higher cutoffs in small cells, changes it by +0.03 eV. The numerical error is about ±0.07 eV, mostly from the basis.", "Spin–orbit coupling narrows r²SCAN's gap by 0.26 eV."], "on_the_method": {"caveats": ["The numerical error is about ±0.07 eV, mostly from the basis."], "uncertainty_of_the_calculation": {"band gap": "0.07 eV"}}}, "run_times": {"this_calculation": ["G₀W₀@PBE quasiparticle energies with their ground state, 4 runs (7 atoms): from 47 s (4 k-points, 611 bands, 100 eV screening cutoff) to 5.5 min (32 k-points, 611 bands, 100 eV screening cutoff) on 4 vCPUs (AMD EPYC), summing to 11 min.", "G₀W₀@PBE quasiparticle energies with their ground state, 2 runs (7 atoms): 7.2 min (4 k-points, 2,392 bands, 260 eV screening cutoff) and 8.3 min (4×4×4 k-mesh, 611 bands, 100 eV screening cutoff) on 16 vCPUs.", "r²SCAN+rVV10 single point with band energies (7 atoms, 5×5×5 k-mesh, bands at 8 k-points): 25 s on 4 vCPUs (AMD EPYC).", "r²SCAN single point, 2 runs (7 atoms): 10 s (36 k-points) and 23 s (147 k-points) on 4 vCPUs.", "r²SCAN single point with band energies, 5 runs (7 atoms, 5×5×5 k-mesh): from 8 s (bands at 1 k-point) to 53 s (bands at 61 k-points) on 4 vCPUs, summing to 2.3 min.", "r²SCAN+SOC single point with band energies (7 atoms, 75 k-points, with a search for the band edges over many further k-points): 47 s on 16 vCPUs (AMD EPYC).", "Together these used 5.3 vCPU-hours."]}}